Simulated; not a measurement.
{"formula": "Sr3CrSbO7", "space_group": "I4mm", "property": "magnetic ordering temperature, exchange couplings and magnons", "method": {"name": "r²SCAN linear response, with a classical Monte Carlo", "program": "The DFT code and UppASD 6.0.2", "known_error": "On insulators it came within a fifth of the measured ordering temperature for 10 of 16 in our first test, but within a quarter for only 3 of 11 in a second, where it gave 0.5 to 5 times the measured one."}, "notes": ["The spins are turned slightly, with all the electrons free to relax, and the energy is mapped on E = −Σ J e·e over pairs of unit vectors, so a positive J favours parallel spins.", "The response is on a k-mesh of 100 points, with 252 empty bands and a smearing of 0.05 eV.", "The response leaves out the U with which the crystal was relaxed.", "The Curie–Weiss temperature is much rougher than an ordering temperature, and can have the wrong sign where couplings compete.", "A coupling's neighbours are the number of such pairs that an atom of its first site has, on average.", "With the same couplings, quantum spins S would have mean-field and Curie–Weiss temperatures (S + 1)/S times as large as these classical ones.", "For Cr, Mn, Fe and Ni, r²SCAN's couplings are about 1.1 to 1.7 times too strong (judging by Alaei et al., arXiv:2504.15764). Classical spins order too low, which partly hides that in the temperature.", "The values leave out spin–orbit coupling.", "The remaining notes are on the crystal's structure and ground state.", "In our tests on oxides, the gap in r²SCAN with a U missed measured ones by 0.5 eV on average, and was about as often too wide as too narrow.", "r²SCAN+U can choose the wrong magnetic order, or give one to a crystal that really has none."], "caution": "Some of these results are doubtful; see the notes after them.", "values": {"neel_temperature_K": 113, "mean_field_temperature_K": 281, "curie_weiss_temperature_K": -294, "model_keeps_the_order": true, "magnon_bandwidth_meV": 49, "fastest_magnon_speed_km_per_s": 21, "mean_spins_with_what_they_induce_μB": {"Cr": 2.93}, "chief_couplings": [{"pair": "Cr–Cr", "distance_Å": 3.94, "neighbours": 4, "spins": "opposed", "J_meV": -18.6}, {"pair": "Cr–Cr", "distance_Å": 5.57, "neighbours": 4, "spins": "parallel", "J_meV": -0.38}, {"pair": "Cr–Cr", "distance_Å": 7.88, "neighbours": 4, "spins": "parallel", "J_meV": -0.05}]}, "structure": {"cell": {"a": 3.942, "c": 20.743}, "sites": [["Sr", "2a", 0, 0, 0], ["Sr", "2a", 0, 0, 0.1628], ["Sr", "2a", 0, 0, 0.3712], ["Cr", "2a", 0, 0, 0.5773], ["Sb", "2a", 0, 0, 0.7765], ["O", "2a", 0, 0, 0.483], ["O", "2a", 0, 0, 0.6845], ["O", "2a", 0, 0, 0.8719], ["O", "4b", 0, 0.5, 0.0828], ["O", "4b", 0, 0.5, 0.2808]], "relaxed_in": "r²SCAN+U (U = 1 eV on Cr)", "starting_structure": "a calculated one, made by putting other elements into a structure from the Materials Project or the Crystallography Open Database and relaxing it with the learned potential PET-OMat"}, "ground_state": {"method": "r²SCAN+U", "program": "dft", "energy_above_hull_meV_per_atom": 22, "magnetic_order": "antiferromagnetic"}, "notes_on_the_results": {"notes": ["In this calculation it is an insulator. That is judged on a k-mesh, between whose points so narrow a gap may close.", "All of one atom's couplings add up to: Cr +72.7 meV. In such a sum each counts as positive where it favours this order. The model fades them out between 7 and 14 Å, and each sum is of the faded ones, though the chief couplings are given whole. In the model, parallel spins lie 74 meV per spin above this order, with the structure held.", "In the model this order is stable against every small turn, so no spiral, canting or other order lies lower.", "In one direction its order has next to no stiffness, since its layers or chains are hardly coupled or since couplings cancel, and a lone layer or chain of such spins never quite orders. So the Monte Carlo's figure is only an estimate: the temperature at which the order spreads across the finite sample that was simulated, or across one of its layers. Whether and where the real crystal orders would depend on its anisotropy and on quantum fluctuations, which are left out.", "The magnons are from linear spin-wave theory without anisotropy. The long waves' speed in the slowest direction couldn't be settled."]}, "run_times": {"this_property": ["r²SCAN single point (24 atoms, 48 k-points, spin-polarised, light settings): 36 s on 4 vCPUs (AMD EPYC).", "r²SCAN single point with exchange couplings (24 atoms, 100 k-points, spin-polarised): 6.7 min on 16 vCPUs (AMD EPYC).", "UppASD, classical Heisenberg Monte Carlo temperature scan with the model's ground state and spin waves (2 spins and 68 couplings per cell, supercells of some thousands of spins): 59 s on 16 vCPUs (AMD EPYC).", "Together these used 2.1 vCPU-hours."]}}